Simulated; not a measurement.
{"formula": "Fr3Rb2IO6", "space_group": "C2/m", "property": "spin–orbit splittings at the band edges", "method": {"name": "r²SCAN with spin–orbit coupling", "program": "dft", "known_error": "In our tests on 11 semiconductors with no atom heavier than tellurium, r²SCAN's split-off energies were typically 5% under the measured ones (in Carrier and Wei, arXiv:cond-mat/0403409), while its gaps are usually too narrow, and its spin splittings have had only one test against measurement (Sakano et al., arXiv:1205.3005)."}, "notes": ["The bands, and so the gap, were made self-consistent with spin–orbit coupling, with no atom moved.", "The crystal has an inversion, which with time reversal keeps every level twofold, so no band's spins are split.", "Coordinates of k are in the reciprocal axes of the conventional cell.", "The remaining notes are on the crystal's structure and ground state.", "Nearly all the compounds of Fr from which the hull is built are copies of like elements' compounds, so a missing competing phase is likelier than usual.", "The gap in r²SCAN is typically 20 to 30% too narrow, by our tests."], "structure": {"cell": {"a": 6.859, "b": 11.946, "c": 6.836, "beta": 107.77}, "sites": [["Fr", "2a", 0, 0, 0], ["Fr", "4g", 0, 0.3292, 0], ["Rb", "4h", 0, 0.167, 0.5], ["I", "2d", 0, 0.5, 0.5], ["O", "4i", 0.3325, 0, 0.6813], ["O", "8j", 0.1702, 0.3868, 0.6638]], "relaxed_in": "r²SCAN", "starting_structure": "a guess, made by putting other elements into another crystal's structure, with its cell estimated from like compounds, by learned potentials and a fit to DFT's volumes"}, "values": {"r²SCAN_gap_without_the_coupling_eV": 2.01, "r²SCAN_gap_with_the_coupling_eV": 2.03, "valence_top_at": "zone-boundary point k = (0.5, 0.5, 0)", "conduction_bottom_at": "Γ", "valence_spin_splitting_meV": 0, "valence_spin_splitting_coefficient_α_eV_Å": 0, "conduction_spin_splitting_meV": 0, "conduction_spin_splitting_coefficient_α_eV_Å": 0}, "ground_state": {"method": "r²SCAN", "program": "dft", "energy_above_hull_meV_per_atom": 4, "magnetic_order": "none"}, "notes_on_the_results": {"notes": ["Without the coupling, the valence edge at the zone-boundary point k = (0.5, 0.5, 0) has three levels within 167 meV. With it, the second pair of levels there lies 111 meV lower than the first, and the third 171 meV lower. The closest fit to one threefold level has a split-off energy of 39 meV. That doesn't count as a value, since unrelated levels can fit so small an energy by chance.", "Without the coupling, the conduction edge isn't a threefold level that lies clear of the other bands, so it gets no split-off energy."]}, "run_times": {"this_property": ["r²SCAN+SOC single point with band energies (12 atoms, 36 k-points, with a search for the band edges over many further k-points): 6.5 min on 16 vCPUs (Intel Xeon)."]}}